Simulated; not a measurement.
{"formula": "Ag2GaBS4", "space_group": "I-4", "property": "relaxed structure and formation energy", "method": {"name": "r²SCAN", "program": "dft", "known_error": "On compounds other than oxides and halides in our tests, it missed measured formation enthalpies by 0.06 eV per atom and volumes by 1.6% on average. Its competing phases and elements may have used any of our builds. Put on one zero, their energies agreed within 0.13 meV per atom in nine of ten, but about one magnetic run in fifty ended in another state."}, "notes": ["A learned potential took the relaxation's first steps, and DFT finished it. No distortion of lower symmetry was looked for, except any that an order of spins or orbitals brings, so the crystal may be unstable against one.", "The hull is built from a list of measured and predicted phases of these elements, in the same method. Most of those were relaxed by a learned potential and then loosely by DFT, which in a few left the potential's cell as it was.", "In our tests the cohesive energies of 22 transition metals missed by 0.4 eV per atom on average, and a compound carries its elements' errors in proportion.", "A label such as Ag1 counts that element's sites, in the structure's order.", "Our list of phases has no other structure of this formula, so none was compared.", "r²SCAN puts Cu's and Ag's filled d levels too high, so such a compound's gap is typically 0.6 to 1.1 eV too narrow, and can close."], "values": {"formation_energy_eV_per_atom": -0.482, "energy_above_hull_meV_per_atom": 20, "cohesive_energy_eV_per_atom": 3.81, "band_gap_eV": 2.11, "gap_is_direct": false, "least_direct_gap_eV": 2.27, "density_g_per_cm3": 4.69, "volume_Å3_per_atom": 18.77, "magnetic_order": "none", "dimensions_of_bonding": 3, "is_polar": false, "nearest_neighbours_Å": {"B–S": 1.94, "Ga–S": 2.29, "Ag–S": 2.52}, "neighbours": {"Ag1": "4 S at 2.52 Å [AgS₄ tetrahedron, angles 106 to 117°]", "Ag2": "4 S at 2.60 Å [AgS₄, with angles of 100 and 131°]", "Ga": "4 S at 2.29 Å [GaS₄ tetrahedron]", "B": "4 S at 1.94 Å", "S": "1 B at 1.94 Å, 1 Ga at 2.29 Å and 2 Ag at 2.52 and 2.60 Å"}, "shortest_distances_of_other_pairs_Å": {"Ag–Ag": 3.68, "Ag–Ga": 3.68}, "lowest_mixture_of_other_formulas": [{"formula": "AgBS2", "space_group": "R3c", "share_of_atoms": 0.5, "formation_energy_eV_per_atom": -0.371, "structure_is_by_analogy": true}, {"formula": "AgGaS2", "space_group": "I-42d", "share_of_atoms": 0.5, "formation_energy_eV_per_atom": -0.634, "structure_is_from": "the Materials Project"}], "energy_above_that_mixture_meV_per_atom": 20}, "structure": {"cell": {"a": 5.611, "c": 9.543}, "sites": [["Ag", "2a", 0, 0, 0], ["Ag", "2c", 0, 0.5, 0.25], ["Ga", "2b", 0, 0, 0.5], ["B", "2d", 0, 0.5, 0.75], ["S", "8g", 0.1853, 0.2802, 0.637]], "relaxed_in": "r²SCAN", "before_relaxation": {"source": "a calculated one from the Alexandria database", "space_group": "I-4", "cell": {"a": 5.627, "c": 9.704}, "sites": [["Ag", "2a", 0, 0, 0], ["Ag", "2c", 0, 0.5, 0.25], ["Ga", "2b", 0, 0, 0.5], ["B", "2d", 0, 0.5, 0.75], ["S", "8g", 0.1858, 0.2818, 0.638]]}}, "notes_on_the_results": {"notes": ["Through its 4 S, each Ag shares corners with 4 Ag (Ag–S–Ag 92°), 4 Ga and 4 B. Through its 4 S, Ga shares corners with 8 Ag and 4 B. Through its 4 S, B shares corners with 8 Ag and 4 Ga.", "The formation energy is relative to fcc Ag, α-Ga, α-rhombohedral B and orthorhombic S₈.", "No moments survive from a start with parallel spins.", "The band gap is indirect, from a point near k = (0.57, 0.02, 0.02) to Γ. The least direct gap lies at Γ. Here k is in the reciprocal axes of the conventional cell."]}, "run_times": {"relaxation_and_ground_state": ["The learned potential PET-MAD, first guess at the structure, which DFT may not use (8 atoms): 13 s on 4 vCPUs (Intel Xeon).", "r²SCAN single point, 2 runs (8 atoms): 5 s (245 k-points) and 6 s (4×4×4 k-mesh, spin-polarised) on 4 vCPUs (AMD EPYC 9R45).", "r²SCAN relaxation (8 atoms, 4×4×4 k-mesh, 5 steps): 15 s on 4 vCPUs (Intel Xeon Platinum 8488C).", "r²SCAN single point with band energies, 3 runs (8 atoms, 4×4×4 k-mesh): from 6 s (bands at 32 k-points) to 14 s (bands at 15 k-points) on 4 vCPUs, summing to 32 s.", "Together these used 4.7 vCPU-minutes."]}}